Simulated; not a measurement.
{"material": "amorphous SiO₂/largely crystalline HfO₂ with an oxide layer of 75% Zr and 25% La", "family": "dipole layers between amorphous silica and largely crystalline hafnia", "design": {"dopant": "La", "codopant": "Zr", "share": 75}, "added_cations_1e14_per_cm2": {"La": 1.81, "Zr": 5.44}, "method": "Learned potentials made this structure. NEP89 quenched the two films, and PET-MAD relaxed them, and then, with every mass set to 25 u, melted the middle of the stack at 5000 K, held it at 3200 K for 4.5 ps, cooled it to 1400 K in 9 ps and then to 100 K, and relaxed it. r²SCAN at 500 eV (PAW, Γ point, dipole correction) then relaxed it for up to 12 steps, towards 0.12 eV/Å. Atoms tagged 0 stayed where the potentials put them, and those tagged 2 moved as one body. The undoped stacks' and crystalline oxides' values were calculated beforehand in the DFT code, with the same PAW files. A threshold shift is the vacuum step of a blank, which is the same stack with a layer of HfO₂, less this stack's.", "check_against_measurements": "This method missed its check: for six elements, differences between mean shifts were 0.32 V off, where 0.25 was allowed and predicting no change gives 0.44. That supports a large change's direction, and not its size. The other quantities are unchecked. No measured shift was compared for Zr.", "limits": "There is no silicon channel, gate metal or fixed charge, and the layer was put at the interface by hand. The potentials have no explicit long-range electrostatics. PET-MAD's energies favour large dipoles more than r²SCAN's do, so it probably exaggerates differences between layers. The slab's free faces can set its gap. The melt's height is fixed by an assumed volume for each oxide, which the added thickness mostly repeats.", "note": "This is one small glass. Its step scatters from glass to glass by 0.6 to 1.2 V, depending on the layer, so only the mean of many is a prediction. A state's shares are as the DFT code divides it among the atoms, and another division would give other shares.", "zero_of_the_shifts": "The blank only adds HfO₂ to HfO₂, which should shift nothing, yet its vacuum step lies 0.26 ± 0.05 V from that of the stack with no layer, for an unknown cause. So the zero of these shifts is unsure by about that much, and those from the blank were mostly more negative than the measured ones. This layer's mean shift is negative from the blank and positive from the stack with no layer, so the calculation doesn't show which way it moves a threshold.", "threshold_shift_of_all_cells_V": {"mean": -0.254, "standard_error": 0.067, "cells": 128, "mean_from_the_stack_with_no_layer": 0.01}, "r2SCAN": {"vacuum_step_hafnia_less_silica_eV": -0.982, "slab_gap_eV": 4.182, "highest_filled_state_shares": {"O": 0.96, "Si": 0.0, "Hf": 0.04, "La": 0.0, "Zr": 0.0}, "lowest_empty_state_shares": {"O": 0.39, "Si": 0.01, "Hf": 0.3, "La": 0.03, "Zr": 0.27}, "threshold_shift_V": -0.189, "largest_force_left_eV_per_angstrom": 0.633, "dopants": {"La": {"effective_coordination_number": 4.16, "oxygen_bond_angstrom": 2.364, "share_of_its_oxygens_on_Si": 0.7, "share_of_its_oxygens_on_Hf": 0.4}, "Zr": {"effective_coordination_number": 5.43, "oxygen_bond_angstrom": 2.075, "share_of_its_oxygens_on_Si": 0.35, "share_of_its_oxygens_on_Hf": 0.71}}, "Si_O_Si_bridges": 40, "oxygens_on_one_Si": 16, "O_O_bonds": 0}, "structure_from_the_learned_potentials": {"cell_angstrom": [10.5, 10.5, 29.0], "elements": "O O O O O Si Si O O O O O O O Si O O Si O O O Si Si Si Si O O Si O O O Si O Si O O O O O O O Si O O O Si O Si O O Si Si O O Si O Si O O Si Si O O O Si O Si O O Si O Si Hf Hf Hf Hf Hf O O O O Hf O O Hf O Hf Hf Hf O O O O Hf O Hf O O O O O O O O O O O O O O O Hf Hf O Hf O Hf O O O Hf O Hf O O O O Hf O Hf O Hf Hf Hf O O O O O O O O O Hf O O O La O Zr O O Zr O O Zr O La O Zr O O Zr O Zr O O", "tags": "11101111001111100001111010001011000001101101100001000001001011000110000121212121212221212211122211122221221121121221221211112211111121221221221111111111111111111111111", "positions_angstrom": [[10.316, 8.996, 12.006], [1.868, 8.017, 10.514], [2.026, 4.781, 10.076], [6.349, 4.383, 5.669], [6.892, 8.924, 9.361], [0.26, 7.866, 10.915], [1.257, 5.206, 11.533], [3.528, 4.627, 18.133], [3.03, 7.819, 6.021], [0.044, 4.913, 8.399], [10.275, 0.182, 9.986], [8.234, 8.429, 14.284], [7.037, 6.511, 11.916], [10.166, 4.464, 14.74], [3.916, 0.83, 10.801], [4.617, 9.996, 6.19], [5.6, 1.878, 5.675], [1.66, 4.864, 8.456], [2.139, 3.711, 7.423], [0.103, 6.33, 11.382], [5.304, 4.811, 10.943], [7.962, 3.302, 10.586], [2.455, 9.021, 9.337], [7.954, 4.515, 5.933], [6.574, 5.729, 10.586], [3.749, 8.804, 8.37], [10.024, 2.492, 7.355], [2.183, 3.877, 5.802], [6.664, 2.608, 9.901], [4.959, 3.397, 7.748], [8.125, 3.06, 12.179], [0.151, 5.631, 15.762], [3.728, 3.622, 5.372], [8.817, 10.15, 6.069], [9.662, 0.844, 5.338], [1.021, 2.878, 5.207], [1.15, 9.013, 8.368], [5.013, 0.833, 14.417], [6.281, 6.506, 9.198], [2.187, 6.271, 7.86], [0.746, 3.805, 12.133], [4.225, 10.004, 14.835], [5.723, 0.973, 8.148], [8.039, 10.407, 11.331], [2.803, 10.385, 10.123], [6.803, 7.678, 8.22], [1.872, 5.429, 5.394], [10.202, 9.527, 8.852], [5.679, 7.827, 7.051], [3.486, 1.497, 12.171], [5.149, 3.364, 6.121], [10.038, 2.383, 5.727], [9.385, 9.998, 7.57], [8.171, 4.303, 7.548], [5.798, 0.552, 6.566], [4.096, 2.218, 9.867], [9.48, 3.697, 8.297], [8.848, 3.365, 5.187], [3.201, 9.086, 13.936], [4.233, 8.568, 6.856], [6.65, 9.646, 10.824], [9.259, 2.906, 9.696], [7.244, 10.468, 6.186], [8.555, 5.945, 5.416], [9.135, 7.288, 6.136], [2.439, 5.729, 12.534], [5.413, 2.359, 8.914], [8.223, 7.359, 7.495], [0.26, 7.228, 6.314], [1.817, 6.752, 6.349], [8.934, 8.699, 5.334], [9.699, 10.455, 11.505], [0.954, 1.271, 23.377], [10.288, 4.796, 19.69], [3.548, 3.022, 22.292], [9.394, 8.51, 15.908], [8.797, 6.521, 22.269], [3.829, 3.027, 20.192], [2.432, 4.77, 21.996], [6.338, 10.08, 20.012], [7.677, 4.772, 21.984], [7.696, 10.135, 18.41], [4.919, 3.026, 23.765], [7.361, 10.016, 23.802], [6.213, 1.27, 23.388], [3.735, 9.796, 16.388], [3.549, 6.523, 22.289], [10.333, 1.187, 16.31], [8.795, 10.021, 22.268], [2.106, 3.019, 23.813], [9.35, 6.469, 16.355], [3.807, 6.432, 20.124], [3.878, 8.11, 18.288], [6.214, 4.771, 23.385], [10.164, 3.021, 23.744], [0.958, 4.769, 23.379], [1.063, 6.374, 19.644], [1.1, 5.222, 17.073], [6.643, 6.712, 16.309], [4.959, 1.278, 21.807], [4.959, 8.272, 21.805], [7.362, 6.522, 23.8], [2.104, 6.522, 23.806], [1.0, 3.121, 19.316], [7.678, 8.271, 21.981], [10.206, 1.275, 21.787], [6.448, 4.559, 18.063], [1.318, 8.294, 18.008], [10.206, 8.275, 21.789], [8.965, 4.631, 18.182], [5.614, 8.977, 14.91], [6.215, 8.269, 23.384], [7.718, 6.275, 17.975], [7.362, 3.022, 23.802], [0.958, 8.272, 23.376], [1.109, 9.934, 19.939], [3.547, 10.024, 22.288], [4.918, 10.024, 23.76], [6.539, 1.344, 18.142], [2.103, 10.022, 23.809], [10.435, 8.224, 19.581], [9.064, 6.524, 20.065], [10.496, 1.181, 19.689], [9.068, 10.09, 20.03], [10.165, 6.522, 23.743], [4.918, 6.523, 23.765], [9.169, 1.412, 18.075], [5.28, 8.299, 19.765], [6.295, 8.725, 17.952], [5.073, 7.905, 16.542], [9.081, 2.973, 20.185], [5.002, 4.722, 19.644], [8.795, 3.022, 22.269], [5.079, 1.332, 19.691], [2.43, 1.274, 21.994], [10.206, 4.77, 21.791], [9.038, 1.917, 14.926], [2.433, 8.275, 21.996], [4.956, 4.776, 21.806], [8.968, 8.332, 18.068], [10.162, 10.027, 23.742], [7.677, 1.271, 21.99], [10.032, 1.087, 12.567], [2.613, 9.941, 18.341], [3.361, 6.834, 16.151], [0.914, 6.823, 14.907], [5.398, 0.17, 10.704], [7.281, 0.267, 14.219], [8.171, 10.129, 16.336], [2.333, 2.894, 17.805], [9.746, 8.168, 9.664], [7.901, 4.868, 10.261], [6.533, 7.444, 13.546], [6.336, 6.582, 19.513], [3.653, 1.372, 18.176], [2.828, 7.122, 14.17], [6.311, 3.026, 20.091], [3.845, 3.706, 12.043], [3.794, 10.032, 20.054], [9.784, 3.011, 13.344], [6.25, 8.938, 12.24], [0.273, 9.897, 15.674], [7.653, 3.013, 18.638], [1.166, 0.883, 17.984], [2.502, 6.472, 18.154], [4.766, 6.547, 13.883], [1.339, 2.508, 16.123]]}, "structure_after_r2SCAN": {"cell_angstrom": [10.5, 10.5, 29.0], "elements": "O O O O O Si Si O O O O O O O Si O O Si O O O Si Si Si Si O O Si O O O Si O Si O O O O O O O Si O O O Si O Si O O Si Si O O Si O Si O O Si Si O O O Si O Si O O Si O Si Hf Hf Hf Hf Hf O O O O Hf O O Hf O Hf Hf Hf O O O O Hf O Hf O O O O O O O O O O O O O O O Hf Hf O Hf O Hf O O O Hf O Hf O O O O Hf O Hf O Hf Hf Hf O O O O O O O O O Hf O O O La O Zr O O Zr O O Zr O La O Zr O O Zr O Zr O O", "tags": "11101111001111100001111010001011000001101101100001000001001011000110000121212121212221212211122211122221221121121221221211112211111121221221221111111111111111111111111", "positions_angstrom": [[10.321, 8.797, 11.958], [1.835, 7.836, 10.427], [1.989, 4.705, 10.062], [6.349, 4.383, 5.669], [6.916, 8.97, 9.254], [0.225, 7.715, 10.806], [1.101, 5.035, 11.458], [3.249, 4.131, 17.639], [3.03, 7.819, 6.021], [0.044, 4.913, 8.399], [10.214, 0.125, 10.03], [8.098, 7.961, 13.939], [6.195, 5.794, 11.958], [9.928, 4.264, 14.536], [3.916, 0.732, 10.837], [4.617, 9.996, 6.19], [5.6, 1.878, 5.675], [1.66, 4.864, 8.456], [2.139, 3.711, 7.423], [-0.021, 6.182, 11.246], [5.008, 4.463, 10.207], [7.904, 3.221, 10.553], [2.452, 8.939, 9.348], [7.954, 4.515, 5.933], [6.242, 5.452, 10.378], [3.749, 8.804, 8.37], [10.024, 2.492, 7.355], [2.183, 3.877, 5.802], [6.647, 2.454, 9.905], [4.959, 3.397, 7.748], [8.05, 2.884, 12.12], [-0.2, 5.365, 15.629], [3.728, 3.622, 5.372], [8.817, 10.15, 6.069], [9.662, 0.844, 5.338], [1.021, 2.878, 5.207], [1.15, 9.013, 8.368], [4.858, 0.594, 14.332], [6.226, 6.556, 9.218], [2.187, 6.271, 7.86], [0.595, 3.629, 11.998], [4.085, 9.72, 14.573], [5.723, 0.973, 8.148], [8.008, 10.201, 11.405], [2.8, 10.217, 10.267], [6.803, 7.678, 8.22], [1.872, 5.429, 5.394], [10.202, 9.527, 8.852], [5.679, 7.827, 7.051], [3.517, 1.532, 12.155], [5.149, 3.364, 6.121], [10.038, 2.383, 5.727], [9.385, 9.998, 7.57], [8.171, 4.303, 7.548], [5.798, 0.552, 6.566], [4.029, 2.022, 9.8], [9.48, 3.697, 8.297], [8.848, 3.365, 5.187], [3.025, 8.962, 13.583], [4.233, 8.568, 6.856], [6.628, 9.484, 10.778], [9.242, 2.93, 9.693], [7.244, 10.468, 6.186], [8.555, 5.945, 5.416], [9.135, 7.288, 6.136], [2.228, 5.59, 12.504], [5.358, 2.353, 8.925], [8.223, 7.359, 7.495], [0.26, 7.228, 6.314], [1.817, 6.752, 6.349], [8.934, 8.699, 5.334], [9.676, 10.26, 11.533], [0.63, 0.765, 22.87], [9.981, 4.365, 19.118], [3.224, 2.515, 21.785], [9.359, 8.117, 15.471], [8.472, 6.015, 21.761], [3.503, 2.491, 19.668], [2.108, 4.263, 21.489], [6.048, 9.519, 19.416], [7.353, 4.266, 21.477], [7.513, 9.586, 17.923], [4.595, 2.519, 23.258], [7.037, 9.509, 23.295], [5.889, 0.763, 22.881], [3.505, 9.281, 16.048], [3.225, 6.016, 21.782], [10.11, 0.733, 15.91], [8.47, 9.514, 21.76], [1.781, 2.512, 23.306], [8.948, 6.134, 16.15], [3.5, 5.902, 19.644], [3.77, 7.605, 17.853], [5.889, 4.264, 22.878], [9.839, 2.514, 23.236], [0.634, 4.262, 22.872], [0.783, 5.924, 19.323], [0.671, 4.867, 16.926], [6.283, 6.098, 15.616], [4.634, 0.771, 21.299], [4.635, 7.765, 21.298], [7.038, 6.015, 23.292], [1.78, 6.015, 23.298], [0.7, 2.657, 18.85], [7.354, 7.764, 21.474], [9.881, 0.768, 21.28], [6.096, 4.008, 17.502], [1.197, 7.807, 17.65], [9.882, 7.769, 21.282], [8.61, 4.111, 17.646], [5.5, 8.731, 14.672], [5.891, 7.762, 22.876], [7.268, 5.718, 17.43], [7.037, 2.516, 23.294], [0.633, 7.766, 22.869], [0.832, 9.502, 19.508], [3.222, 9.518, 21.781], [4.593, 9.518, 23.253], [6.298, 0.784, 17.625], [1.779, 9.515, 23.302], [10.23, 7.778, 19.153], [8.748, 6.082, 19.446], [10.22, 0.733, 19.237], [8.747, 9.638, 19.616], [9.84, 6.016, 23.236], [4.594, 6.016, 23.258], [8.927, 0.932, 17.648], [5.114, 7.71, 19.306], [6.38, 7.828, 17.512], [4.759, 7.351, 16.048], [8.769, 2.517, 19.677], [4.714, 4.16, 19.15], [8.471, 2.516, 21.762], [4.831, 0.794, 19.179], [2.106, 0.767, 21.486], [9.882, 4.263, 21.284], [8.732, 1.697, 14.751], [2.109, 7.768, 21.488], [4.632, 4.269, 21.299], [9.094, 8.234, 17.55], [9.838, 9.52, 23.235], [7.353, 0.764, 21.483], [10.06, 0.846, 12.612], [2.367, 9.474, 17.918], [2.911, 6.406, 15.85], [0.452, 6.69, 14.818], [5.404, 0.054, 10.861], [7.091, 0.053, 13.97], [8.098, 9.768, 15.86], [2.095, 2.396, 17.39], [9.725, 8.128, 9.588], [7.717, 4.786, 10.256], [6.344, 7.076, 13.446], [6.03, 5.894, 19.145], [3.439, 0.88, 17.671], [2.398, 7.07, 13.996], [6.012, 2.498, 19.552], [3.837, 3.712, 11.887], [3.523, 9.539, 19.59], [9.696, 2.767, 13.272], [6.255, 8.448, 11.941], [0.206, 9.533, 15.169], [7.385, 2.48, 18.104], [0.948, 0.437, 17.542], [2.276, 6.018, 17.881], [4.363, 6.627, 13.878], [1.044, 2.136, 15.683]]}, "run_times": ["melt and quench of 2 cells with the learned potential PET-MAD, 64 runs (167 atoms): 2,457 to 5,868 s each on 4 vCPUs (AMD EPYC, Intel Xeon).", "r²SCAN relaxation, 128 runs (167 atoms): 83 to 925 s each on 16 vCPUs (AMD EPYC, Intel Xeon).", "HSE06 single point, 4 runs (167 atoms): 431 to 597 s each on 16 vCPUs (AMD EPYC)."]}